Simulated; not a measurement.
{"formula": "TiNi4Zn", "space_group": "F-43m", "property": "orbital make-up of the electronic states", "method": {"name": "r²SCAN, with Löwdin's projections of the states", "program": "our DFT code", "known_error": "In our tests on 61 crystals, our DFT code and VASP agreed within 0.05 eV on a centre and 1 point on a share nine times in ten, but another choice of orbitals often changes a share by 10 to 60% of itself, and typically moves a centre by 0.1 eV, or by 0.3 for an early metal's d and 0.7 for a metal's p."}, "notes": ["Our DFT code projects the states on free atoms' orbitals, made orthogonal by Löwdin's method, and our own script averages over energy, so counts and shares are approximate.", "A shell's centre is the mean energy of the middle 80% of its filled states, over all its element's atoms, and its marks are the means around their 10% and 90% points. Its count includes its share of the bonds, so a formally empty shell has one too.", "In our tests against measurement (in arXiv:1505.05245 and arXiv:2007.11150), r²SCAN put the d states of Zn and Cd 1.6 to 3.2 eV too high.", "Energies are from the Fermi level, and states are counted down to −12 eV, or −17 for Ti 3d and Zn 3d. A shell may have gaps between its marks, so its centre is a mean and needn't be a level. Weight in a distant band can pull a mark far out, and the centre too.", "Densities of states are of both spins, and are converged to about 5%, except beside narrow peaks and in dips. Those at the Fermi level are averaged over about 0.1 eV, so beside a steep edge they take in its tail.", "The rest of the states lies in shells that aren't named, such as most elements' outer s, or in no orbital, as between the atoms. Most metals' empty p shells aren't projected on, so their neighbours' counts and shares take in part of that weight."], "structure": {"cell": {"a": 6.576}, "sites": [["Ti", "4a", 0, 0, 0], ["Ni", "16e", 0.6246, 0.6246, 0.6246], ["Zn", "4c", 0.25, 0.25, 0.25]], "relaxed_in": "r²SCAN", "starting_structure": "a calculated one from the Alexandria database"}, "values": {"filled_shells": {"Ti 3d": {"electrons_per_atom": 3.0, "centre_eV": -2.43, "lower_mark_eV": -4.9, "upper_mark_eV": -0.6}, "Ni 3d": {"electrons_per_atom": 8.9, "centre_eV": -2.3, "lower_mark_eV": -4.0, "upper_mark_eV": -0.8}, "Zn 3d": {"electrons_per_atom": 10.0, "centre_eV": -7.5, "lower_mark_eV": -7.6, "upper_mark_eV": -7.2}}, "states_at_the_fermi_level_per_eV_per_atom": 0.67, "mean_states_per_eV_per_atom_in_ranges_from_the_fermi_level": {"−1.5 to 0 eV": 1.45, "−0.3 to 0 eV": 0.69, "0 to 0.3 eV": 0.75, "0 to 1.5 eV": 0.92}, "shares_at_the_fermi_level_percent": {"Ni 3d": 63, "Ti 3d": 17, "the rest": 19}, "states_at_the_fermi_level_per_eV_per_atom_of_its_element": {"Ti 3d": 0.7, "Ni 3d": 0.63, "Zn 3d": 0.009}}, "ground_state": {"method": "r²SCAN", "program": "our DFT code", "energy_above_hull_meV_per_atom": 101, "magnetic_order": "none"}, "notes_on_the_results": {"notes": ["Within 1.5 eV of the Fermi level the density of states, per eV and atom and averaged over about 0.1 eV, is highest (2.93) at −1.20 eV. It stays above half of that from −1.43 to −0.83 eV. Within 1.5 eV of the Fermi level it is lowest (0.44) at +0.90 eV."]}, "run_times": {"this_property": ["Our DFT code, r²SCAN single point with density of states (6 atoms, 9×9×9 k-mesh, 17×17×17 k-mesh for the density of states): 37 s on 4 vCPUs (Intel Xeon)."]}}